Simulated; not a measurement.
{"what": "Modifying a surface, as before an etch: OH replaced by F, on 4H-SiC(0001), with one OH on each top Si atom", "coverage": "3 exchanges in the cell, which is 3.1 per nm², or 1/4 for each (1×1) cell of the unreconstructed face", "series": "The coverage changes, through 1, 3, 6, 9 and 12 in the cell.", "method": "Plane-wave PAW DFT in our DFT code, with a smooth cutoff centred on 570 eV, a Γ-centred 3×3 mesh, a dipole correction, and Gaussian smearing of 0.02 eV, extrapolated to zero. Slabs and gases were relaxed in r²SCAN+rVV10. RPBE, rev-vdW-DF2 and HSE06 are single points on the r²SCAN+rVV10 structures and lattice, and of those only rev-vdW-DF2 has dispersion. The cell keeps the untreated lattice, so a modified layer can be strained. Energies have no zero-point, thermal or spin–orbit terms, and none is a barrier. Each slab's energy had a search for lower electronic states, spin-polarised ones included (a lighter one in HSE06). Each gas is the lowest of a few shapes, in each functional's own lowest spin, which needn't be the measured ground state.", "starting_surface": "C₄₈H₂₄O₁₂Si₄₈, over 98.3 Å². The slab was cut from the bulk crystal, with 4 bilayers and an H-capped back. The lowest bilayer and its H are held. The best arrangements from annealing with the learned potential PET-MAD-S were at most 0.01 eV lower in DFT. The full, ordered layer is an idealised ending. It ends on a hexagonally stacked bilayer, which is one of this polytype's two sorts of terrace.", "search": "Basin hopping with short anneals, on the learned potentials PET-MAD-XS and PET-MAD-S (1.6), which have no spin, tried 4,720 structures, with the added atoms on the surface, in its bonds and beneath it. The lowest structures with other added elements were also tried here, first on a learned potential. The surface's own atoms could move, but none was added or lost beyond the exchange, which fixes only the net composition. A structure didn't count if a molecule had come off (but for a hydride that hydrogen bonds hold), if two like added atoms had bonded, if one lay among the held atoms, or if it stood over 6 Å above the starting top. Nor did one in which another OH had come apart, though that can be downhill by itself. DFT calculated 7 of them and relaxed 6, with PET-MAD-S choosing the optimiser's steps. The lowest in this cell needn't be the real surface's form, nor one that it can reach.", "known_errors": "This kind's check against measurements passed for structures, and missed for energies and levels. In r²SCAN+rVV10, 25 bond lengths of adatoms on metals, Si and Ge were off by a mean 1.3% (0.03 Å), and the commonest site was right in all 30 layers, though for I on Ni(100) the lowest structure was a rebuilt one, and not the measured overlayer. It overbound H, O, Cl and I on metals by a mean 12% of the bond to the free atom (0.41 eV in 14 cases, against a mark of 8%), and by 28% in the four with a halogen. On those 14, rev-vdW-DF2 erred by 12% and RPBE by 5%. They take the lowest calculated coverage, which can be below the measured one. In r²SCAN+rVV10, eight changes of a work function, ionisation energy or electron affinity were off by a mean 38% (0.51 eV, against a mark of 25%), and 11 of 12 measured signs were right. The largest error was 87% (2.6 eV), for O on diamond, where the search found a rebuilt layer that the real surface needn't have. No binding energy was checked on a semiconductor. Against nine measured enthalpies of reactions among main-group gases, the bare electronic energies were off by a mean 2% (0.16 eV) in r²SCAN+rVV10, 8% in RPBE, 5% in rev-vdW-DF2 and 2% in HSE06. Against four of tungsten's fluorides, which also lack spin–orbit coupling, r²SCAN+rVV10 overbound by a mean 7% (0.9 eV). Removal energies haven't been checked against measurements, and aren't etch rates. They can jump by several eV between coverages, with how well the hole heals. Of about 1,600 whose remaining atoms another calculation also reached, a fifth were over 10% lower with the rest in its lowest known form. RPBE's removal energies can be far below the others'. In one test each on Si, TiN and HfO₂, relaxing the slabs in RPBE at its own volume raised them by 1, 5 and 19% (up to 0.65 eV), which closed under a fifth of that difference. A second search, twice as hard and from another seed, ended over 0.05 eV a cell above or below the first in 3 of 78 plain overlayers, and in 33 of 76 rebuilt layers. Those 33 differed by a median 3% of the mean reaction energy (0.04 eV), and four by over 10%. On the same structures and one k-point, VASP differed from our DFT code by a mean 0.7% in both 173 reaction energies (0.01 eV) and 100 removal energies (0.03 eV).", "lowest_structure_in_r²SCAN+rVV10": "The added atoms lie on the surface, and break none of its back bonds.", "reaction_energies_eV (negative is downhill)": [{"reaction": "OH(surface) + HF(g) → F(surface) + H₂O(g)", "mean_from_the_starting_surface": {"r²SCAN+rVV10": -0.24, "RPBE": -0.35, "rev-vdW-DF2": -0.2, "HSE06": -0.27}, "methods_on_its_sign": "they agree", "mean_from_1_to_3_in_the_cell": {"r²SCAN+rVV10": -0.27, "RPBE": -0.38, "rev-vdW-DF2": -0.24, "HSE06": -0.3}}, {"reaction": "OH(surface) + 1/2 F₂(g) → F(surface) + 1/2 O₂(g) + 1/2 H₂(g)", "mean_from_the_starting_surface": {"r²SCAN+rVV10": -0.57, "RPBE": -0.69, "rev-vdW-DF2": -0.49, "HSE06": -0.56}, "methods_on_its_sign": "they agree"}], "taking_off_an_atom": {"about": "The energy to take one atom of the surface into the gas, alone or with ligands from within 5 Å. PET-MAD-S ranked up to 12 unlike atoms that have enough within that reach, mostly with only their own and the nearest others, and DFT relaxed what the easiest of those left behind. That had no further search, so each value is an upper bound on its reaction's energy in this cell. A lone atom was taken from a modified site. Bonds and moves are net changes, since a like atom can drop into the hole. Only these products were tried.", "from_this_surface": [{"leaves_as": "SiF(g)", "its_unpaired_electrons_in_r²SCAN+rVV10": 1, "energy_eV": {"r²SCAN+rVV10": 9.7, "RPBE": 8.37, "rev-vdW-DF2": 9.32, "HSE06": 9.53}, "methods_on_the_sign": "they agree", "bonds_cut": {"C–Si": 3}, "its_ligands": "It had 1 of its 1 ligand already. For this product no atom was tried with its neighbours' ligands, which could cost less.", "atoms_tried": 2, "largest_move_of_the_rest_Å": 0.19}], "from_the_starting_surface": [{"leaves_as": "Si(g)", "its_unpaired_electrons_in_r²SCAN+rVV10": 2, "energy_eV": {"r²SCAN+rVV10": 11.77, "RPBE": 10.73, "rev-vdW-DF2": 11.4, "HSE06": 11.65}, "methods_on_the_sign": "they agree", "bonds_cut": {"C–Si": 3, "Si–O": 1}, "net_bonds_gained_by_the_rest": {"C–O": 1}, "atoms_tried": 1, "largest_move_of_the_rest_Å": 1.56}]}, "the_modified_layer": {"about": "All in r²SCAN+rVV10, as means over each group. For the surface's own atoms, two numbers are the values before and after the modification. Bonds are judged by distance. A back bond joins two of the starting surface's atoms, other than H and terminal groups, and counts as broken once it's 25% longer or another atom has gone into it. ICOHP (more negative for a stronger covalent bond, and not a bond energy) and the bond order ICOBI come from our DFT code's own, still provisional projection, and compare only between bonds of the same elements. Bader's charges are left out where their basins are in doubt. Löwdin's depend on the projection, and show only trends.", "added_atoms": [{"atoms": "3 F, bonded to 1 Si", "height_over_those_Å": 1.6, "Bader_charge_e": -0.87, "Löwdin_charge_e": -0.47, "F–Si": {"length_Å": 1.598, "ICOHP_eV": -8.72, "ICOBI": 0.66}}], "lowest_and_highest_added_atom_over_the_starting_top_Å": [-0.49, -0.49], "mean_distance_to_the_nearest_like_added_atom_Å": {"F": 3.09}, "the_surface's_atoms": [{"atoms": "3 Si, bonded to 1 F of the added atoms", "rise_Å": -0.02, "Bader_charge_e": [3.02, 3.04], "change_of_Löwdin_charge_e": 0.08, "back_bonds_an_atom": {"before": 3.0, "kept": 3.0}, "kept_back_bonds": {"to": "C", "length_Å": [1.877, 1.869], "ICOHP_eV": [-7.24, -7.37], "ICOBI": [0.805, 0.815]}}], "broken_back_bonds_in_the_cell": 0}, "levels_eV": {"about": "The edges are the highest filled and lowest empty levels on the mesh, from the vacuum over the top face. The whole slab's are often states of its untreated back, so the upper half's take only levels with a third or more of their weight above about the starting slab's middle, and can jump by 1 eV or more as a level crosses that share. They are a thin slab's, which may be surface states, and aren't the bulk's ionisation energy or electron affinity.", "edges": {"r²SCAN+rVV10": {"before": {"whole_slab": [-5.78, -2.99], "upper_half": [-6.0, -2.99]}, "after": {"whole_slab": [-6.27, -3.5], "upper_half": [-6.5, -3.5]}}, "HSE06": {"before": {"whole_slab": [-6.28, -2.91], "upper_half": [-6.44, -2.91]}, "after": {"whole_slab": [-6.79, -3.43], "upper_half": [-6.95, -3.43]}}}, "rise_of_the_vacuum_level_over_the_held_atoms'_potential": {"r²SCAN+rVV10": 0.49, "RPBE": 0.48, "rev-vdW-DF2": 0.47, "HSE06": 0.51}}, "other_structures": {"others_that_r²SCAN+rVV10_relaxed_to_within_0.01_to_0.2_eV_a_cell": 4}, "structure": {"about": "Relaxed in r²SCAN+rVV10, in Cartesian Å, and without its 84 deepest atoms.", "cell": [[10.652, 0.0, 0.0], [-5.326, 9.225, 0.0], [0.0, 0.0, 31.0]], "added": ["F -2.64 7.69 12.84", "F 5.32 6.14 12.84", "F 0.02 6.14 12.83"], "others": ["H 9.98 0.30 13.37", "H 7.34 4.19 13.36", "H 2.72 6.84 13.35", "H 4.63 0.44 13.35", "H 4.64 3.54 13.34", "H -0.68 3.54 13.33", "H 7.32 1.02 13.33", "H 1.96 1.08 13.33", "H 1.96 4.18 13.32", "O 8.09 1.44 12.92", "O 5.43 0.10 12.92", "O 2.66 7.70 12.92", "O 2.76 1.44 12.91", "O 5.43 3.19 12.91", "O 2.74 4.59 12.91", "O 0.13 3.19 12.91", "O -2.52 4.52 12.91", "O 0.15 0.08 12.91", "Si 5.34 0.02 11.28", "Si 2.66 7.67 11.28", "Si 8.00 1.52 11.28", "Si 8.00 4.59 11.27", "Si 0.01 0.01 11.27", "Si 5.33 3.09 11.27", "Si 0.01 3.09 11.27", "Si 2.67 1.52 11.27", "Si 2.67 4.60 11.26", "Si -2.66 7.68 11.24", "Si 0.00 6.15 11.24", "Si 5.33 6.16 11.24", "C 7.11 6.14 10.67", "C -0.88 7.70 10.67", "C -0.88 1.55 10.66", "C 1.78 9.21 10.66", "C 7.10 3.06 10.66", "C 4.44 1.55 10.66", "C 1.78 3.06 10.66", "C 4.44 7.70 10.66", "C 1.78 6.14 10.65", "C -3.55 9.21 10.65", "C 4.44 4.62 10.65", "C -0.89 4.62 10.65"]}, "run_times": ["r²SCAN+rVV10 relaxation of the starting surface in our DFT code, with other functionals' single points (132 atoms): 1,287 s on 16 vCPUs (Intel Xeon).", "r²SCAN+rVV10 relaxations of a gas in our DFT code, with other functionals' single points, 7 runs (1 to 3 atoms): 29 to 1,851 s each on 8 vCPUs (AMD EPYC).", "r²SCAN+rVV10 relaxations with the treatment undone, in our DFT code (132 atoms): 1,161 s on 16 vCPUs (AMD EPYC).", "r²SCAN+rVV10 relaxations of the surfaces that products leave behind, in our DFT code, with other functionals' single points, 2 runs (127 to 131 atoms): 1,969 to 4,160 s each on 16 vCPUs (AMD EPYC, Intel Xeon Platinum 8488C).", "HSE06 single points in our DFT code, from r²SCAN+rVV10's states, 2 runs (127 to 132 atoms): 1,256 to 2,169 s each on 32 vCPUs (Intel Xeon).", "basin hopping on the learned potentials PET-MAD-XS and PET-MAD-S (1.6), 2 runs (129 atoms): 1,182 to 1,749 s each on 16 vCPUs (AMD EPYC, Intel Xeon).", "r²SCAN+rVV10 relaxations of a coverage's candidates in our DFT code, with other functionals' single points (129 atoms): 2,798 s on 16 vCPUs (Intel Xeon).", "relaxations with a learned potential, and not DFT (129 atoms): 1 s on one shared H100."]}